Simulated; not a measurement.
{"material": "amorphous Ge₃₄Sn₁₃Se₅₃", "family": "selector and phase-change alloys", "design": {"base": "Se", "second": "Ge", "second_percent": 34, "third": "Sn", "third_percent": 13, "fourth": null, "fourth_percent": 0}, "nominal_atomic_percent": {"Ge": 34.0, "Se": 53.0, "Sn": 13.0}, "method": "One cell of this glass, which learned potentials quenched from the melt and DFT then relaxed. One cell's values scatter about the glass's. The melts were cooled under a load, which was chosen to bring six trial glasses near their measured densities. So fast a quench leaves more disorder than a real glass has, and the composition may really crystallise or unmix. VASP then calculated the cells in r²SCAN+rVV10 at one k-point, without spin. A cell counts as relaxed if no force is over 0.15 eV/Å. A learned potential proposes how the ions follow a strain or a field, and directions in which it slides are pinned. That can leave one cell's modulus a fifth too high. The moduli are Voigt's averages, an upper bound. Neighbours are counted within 0.4 Å of the sum of their covalent radii but not across four-membered rings, and their means are over the atoms. The mean bond length averages each kind of bond's median. The formation energy is from the elements' crystals and molecules, whose runs had their own cutoff and k-meshes, with no correction. The electrons' responses are plain r²SCAN's. The spectrum is of independent electrons on a finer mesh, with the empty bands raised by HSE06's shift. Tauc's line is fitted where α is 100,000 to 400,000 per cm. The index is at 1550 nm, from that spectrum alone. The index leaves out the defects' absorption, below the Tauc gap or under 0.25 eV in r²SCAN. A nearly gapless cell's index can be a fifth from the others'.", "check_against_measurements": {"summary": "Against measurements on chalcogenide films and glasses, this method's mean error, and its root-mean-square error in a change, were: density 3% low and 4% (32 cases, and 1 with no value); Young's modulus 14% low and 20% (32 cases); index 7% high and 11% (18 cases); dielectric constant κ 4% high and 24% (8 cases, and 2 with no value); Tauc gap 22% low and 29% (27 cases). Over amorphous materials of all sorts, they were 1% high and 2% for 50 bond lengths, and 1% high and 13% for 53 coordination numbers. Between like materials the Tauc gap did no better than predicting no change. There were too few cases to judge dielectric constant κ. No formation energy or thermal conductivity was compared.", "properties": {"density": {"bar": "met", "least_change_taken_as_resolved": "10%"}, "Young's modulus": {"bar": "missed, with an error in a change of 20%, against a bar of 13% and 44% for predicting no change", "least_change_taken_as_resolved": "22%"}, "refractive index": {"bar": "missed, with an error in a change of 11%, against a bar of 3.5% and 22% for predicting no change", "least_change_taken_as_resolved": "13%"}, "mean bond length": {"bar": "missed, with an error in a change of 2.7% among films, against a bar of 2% and 22% for predicting no change", "least_change_taken_as_resolved": "4%"}, "mean coordination number": {"bar": "missed, with an error in a change of 13% (15% among films), against a bar of 10% and 69% for predicting no change", "least_change_taken_as_resolved": "17%"}}, "failed": {"Tauc gap, between like materials": "an error in a change of 29%, against a bar of 9% and 24% for predicting no change"}}, "atoms_in_the_cell": {"Ge": 34, "Se": 53, "Sn": 13}, "density_g_per_cm3": 4.988, "youngs_modulus_gpa": 25.58, "mean_coordination": 2.92, "mean_bond_length_angstrom": 2.538, "formation_energy_ev_per_atom": -0.22, "static_dielectric_constant": 23.149, "refractive_index": 3.274, "tauc_gap_ev": 0.967, "bulk_modulus_gpa": 19.769, "shear_modulus_gpa": 9.958, "electronic_dielectric_constant": 9.999, "hse06_gap_between_levels_at_gamma_ev": 1.244, "failures": [], "structure_from_the_learned_potential": {"cubic_cell_side_angstrom": 13.937, "positions_angstrom": {"Ge": [[4.817, 9.259, 13.227], [4.482, 2.998, 10.433], [7.388, 8.953, 5.794], [11.351, 11.735, 1.86], [8.095, 8.327, 8.132], [11.435, 9.631, 8.636], [3.408, 1.305, 3.141], [2.282, 3.731, 12.509], [0.562, 10.333, 0.906], [8.741, 12.466, 5.485], [7.086, 5.48, 13.451], [2.817, 5.95, 13.452], [11.921, 2.595, 6.046], [7.485, 5.417, 3.277], [9.248, 4.782, 4.987], [3.459, 1.273, 5.644], [12.91, 2.985, 11.704], [13.022, 6.355, 10.098], [0.698, 6.537, 6.741], [3.302, 6.831, 2.465], [7.022, 7.733, 2.477], [12.589, 5.048, 6.458], [12.116, 12.691, 5.732], [7.085, 2.099, 3.918], [4.758, 8.705, 1.898], [7.737, 0.341, 10.369], [9.386, 2.823, 12.015], [1.951, 5.32, 3.899], [12.29, 10.885, 12.322], [1.728, 2.585, 7.11], [11.255, 0.461, 7.442], [1.45, 12.458, 7.639], [5.772, 3.84, 6.638], [11.638, 8.291, 0.287]], "Se": [[6.814, 11.722, 0.534], [8.13, 7.602, 0.367], [6.04, 12.16, 11.035], [12.718, 13.258, 3.46], [2.286, 3.983, 10.104], [8.244, 3.851, 6.901], [5.91, 8.78, 9.209], [0.714, 2.151, 13.232], [4.608, 5.391, 1.004], [12.356, 4.473, 8.854], [9.704, 2.333, 9.782], [12.432, 9.496, 2.348], [3.031, 10.863, 13.158], [10.252, 10.106, 13.204], [13.507, 5.304, 3.641], [13.161, 12.437, 0.021], [12.649, 11.376, 10.047], [11.177, 2.404, 13.537], [9.561, 12.823, 11.279], [10.602, 3.014, 4.05], [3.969, 10.366, 3.418], [11.157, 7.798, 10.377], [7.486, 1.6, 12.754], [8.876, 0.127, 7.227], [2.59, 5.015, 6.223], [13.432, 5.463, 12.255], [1.374, 7.068, 1.014], [2.264, 13.656, 1.829], [10.687, 6.51, 6.038], [4.388, 2.646, 12.77], [3.022, 12.825, 5.827], [2.291, 3.318, 2.407], [5.559, 4.307, 4.132], [6.129, 4.605, 9.973], [5.842, 1.263, 6.037], [3.408, 7.54, 11.808], [4.518, 0.998, 9.213], [8.148, 4.034, 1.432], [2.463, 11.306, 9.453], [0.68, 0.479, 8.671], [6.682, 11.298, 5.753], [13.71, 9.022, 12.821], [0.145, 1.794, 5.252], [5.539, 1.404, 2.039], [10.52, 10.926, 5.478], [0.828, 7.549, 8.928], [9.047, 10.328, 9.041], [8.657, 8.887, 3.743], [13.759, 11.124, 6.596], [1.29, 8.144, 5.098], [9.349, 5.212, 12.057], [5.517, 7.486, 5.5], [8.634, 13.596, 3.423]], "Sn": [[11.725, 0.328, 10.282], [5.113, 11.487, 8.542], [6.068, 12.661, 3.009], [9.035, 13.385, 13.917], [13.573, 2.744, 2.657], [1.329, 11.795, 3.543], [4.63, 13.0, 13.343], [10.669, 5.156, 0.518], [2.49, 13.847, 10.714], [9.556, 5.846, 8.756], [7.326, 9.805, 11.52], [3.64, 9.335, 5.937], [4.154, 6.384, 9.346]]}}, "structure_relaxed_by_dft": {"cubic_cell_side_angstrom": 13.975, "positions_angstrom": {"Ge": [[4.975, 9.335, 13.193], [4.44, 3.158, 10.427], [7.452, 9.004, 5.691], [11.531, 11.688, 1.861], [8.096, 8.302, 8.01], [11.532, 9.465, 8.775], [3.476, 1.389, 3.053], [2.25, 3.921, 12.607], [0.811, 9.894, 0.929], [8.867, 12.521, 5.408], [6.771, 5.276, 13.542], [2.938, 6.081, 13.632], [11.962, 2.532, 6.134], [7.444, 5.357, 3.369], [9.246, 4.717, 5.073], [3.489, 1.304, 5.554], [12.892, 2.92, 11.933], [12.885, 6.253, 10.303], [0.35, 6.743, 6.66], [2.895, 7.342, 2.981], [6.999, 7.649, 2.499], [12.574, 4.875, 6.864], [12.245, 12.663, 5.699], [7.142, 2.116, 3.931], [4.754, 8.54, 1.775], [7.711, 0.279, 10.433], [9.439, 2.732, 12.174], [1.933, 5.273, 3.924], [12.347, 10.948, 12.431], [1.822, 2.697, 7.077], [11.397, 0.373, 7.45], [1.476, 12.524, 7.589], [5.752, 3.606, 6.753], [11.727, 8.27, 0.242]], "Se": [[6.845, 11.81, 0.517], [8.106, 7.411, 0.346], [6.021, 12.129, 11.006], [12.924, 13.27, 3.458], [2.231, 4.172, 10.181], [8.226, 3.72, 6.971], [5.937, 8.838, 9.149], [0.826, 2.186, 13.341], [4.71, 5.58, 1.13], [12.062, 4.329, 9.164], [9.659, 2.191, 9.899], [12.61, 9.385, 2.323], [3.095, 10.878, 13.187], [10.304, 10.154, 13.336], [13.54, 5.381, 3.697], [13.195, 12.526, 0.002], [12.662, 11.342, 10.119], [11.163, 2.179, 13.686], [9.54, 12.736, 11.283], [10.643, 2.97, 4.138], [4.298, 10.561, 3.064], [11.004, 7.729, 10.539], [7.491, 1.466, 12.838], [9.015, 13.956, 7.285], [2.427, 5.194, 6.263], [13.378, 5.397, 12.466], [1.316, 7.199, 1.089], [2.451, 13.736, 1.699], [10.65, 6.345, 6.243], [4.425, 2.859, 12.768], [2.931, 12.914, 5.677], [2.267, 3.42, 2.369], [5.519, 4.314, 4.308], [6.026, 4.813, 9.876], [5.881, 1.085, 5.935], [3.464, 7.612, 11.905], [4.553, 1.144, 9.205], [7.999, 3.96, 1.465], [2.552, 11.39, 9.39], [0.731, 0.502, 8.656], [6.795, 11.368, 5.732], [13.731, 9.008, 12.754], [0.183, 1.801, 5.3], [5.613, 1.533, 1.997], [10.621, 10.942, 5.352], [0.595, 7.39, 9.084], [9.115, 10.325, 8.88], [8.71, 8.851, 3.656], [13.824, 11.084, 6.665], [1.64, 8.646, 4.566], [9.376, 5.087, 12.108], [5.512, 7.622, 5.422], [8.796, 13.755, 3.394]], "Sn": [[11.698, 0.272, 10.346], [5.179, 11.543, 8.458], [6.169, 12.789, 2.97], [9.12, 13.387, 13.938], [13.521, 2.849, 2.741], [1.441, 11.784, 3.307], [4.637, 13.055, 13.361], [10.274, 5.528, 0.649], [2.562, 13.89, 10.703], [9.375, 5.785, 8.847], [7.63, 9.951, 11.316], [3.858, 9.717, 5.614], [3.986, 6.55, 9.357]]}}, "run_times": ["melt and quench on a learned NEP in LAMMPS, and an anneal on PET-MAD-S 1.6, 6 runs (100 atoms): 1,340 to 1,678 s each on 4 vCPUs (AMD EPYC).", "r²SCAN+rVV10 relaxation in VASP, 6 runs (100 atoms): 600 to 1,489 s each on 16 vCPUs (AMD EPYC).", "r²SCAN response to a field in VASP, 3 runs (100 atoms): 1,015 to 3,362 s each on 16 vCPUs (AMD EPYC, Intel Xeon).", "r²SCAN+rVV10 force constants in VASP, 3 runs (100 atoms): 338 to 654 s each on 16 vCPUs (AMD EPYC, Intel Xeon).", "r²SCAN+rVV10 elastic constants in VASP, 6 runs (100 atoms): 866 to 1,451 s each on 16 vCPUs (AMD EPYC).", "HSE06 levels in VASP, 4 runs (100 atoms): 188 to 211 s each on 16 vCPUs (AMD EPYC).", "r²SCAN optical spectrum in VASP, 4 runs (100 atoms): 448 to 596 s each on 16 vCPUs (AMD EPYC).", "r²SCAN response to a field in VASP, with no result: 98 s on 16 vCPUs (AMD EPYC)."]}